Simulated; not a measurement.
{"formula": "SrMnO3", "space_group": "C222_1", "property": "orbital make-up of the electronic states", "method": {"name": "r²SCAN+U (U = 1.7 eV on Mn), with Löwdin's projections of the states", "program": "our DFT code", "known_error": "In our tests on eleven compounds of Cr to Ni, VASP's U, which acts on other orbitals than our DFT code's, gave the d states 1 to 9 points more of the valence edge, in one made the lowest empty state another band's, and moved the d states' centre up by up to 0.4 eV and the anion's p down by up to 0.6 in the five where those were compared, while another choice of orbitals often changes a share by 10 to 60% of itself."}, "notes": ["Our DFT code projects the states on free atoms' orbitals, made orthogonal by Löwdin's method, and our own script averages over energy, so counts and shares are approximate.", "A shell's centre is the mean energy of the middle 80% of its filled states, over all its element's atoms, and its marks are the means around their 10% and 90% points. Its count includes its share of the bonds, so a formally empty shell has one too.", "What a shell has below the lowest energy that is counted, as in the 2s bands of N, O and F, is left out, so its count can be short.", "Energies are from the valence-band top, and states are counted down to −12 eV. A shell may have gaps between its marks, so its centre is a mean and needn't be a level. Weight in a distant band can pull a mark far out, and the centre too.", "The U lowers the filled states of the shell that it acts on and raises the empty ones, so these figures depend on its size.", "The shares of the highest filled and the lowest empty state are means over any states that are degenerate with them. Those within 0.3 eV can differ, since a flatter band nearby can outweigh that state.", "The rest of the states lies in shells that aren't named, such as most elements' outer s, or in no orbital, as between the atoms. Most metals' empty p shells aren't projected on, so their neighbours' counts and shares take in part of that weight.", "The empty d shell of Sr is projected on for the shares, and not for the counts.", "The d shell of Sr is wide enough to take in part of the neighbours' states, so its weight in the filled states can be too high.", "The remaining notes are on the crystal's structure and ground state.", "In our tests on oxides, the gap in r²SCAN with a U missed measured ones by 0.5 eV on average, and was about as often too wide as too narrow.", "r²SCAN+U can choose the wrong magnetic order, or give one to a crystal that really has none."], "values": {"filled_shells": {"Mn 3d": {"electrons_per_atom": 4.8, "centre_eV": -3.84, "lower_mark_eV": -5.5, "upper_mark_eV": -1.0}, "O 2p": {"electrons_per_atom": 5.1, "centre_eV": -2.38, "lower_mark_eV": -5.0, "upper_mark_eV": -0.5}}, "shares_within_0.3_eV_of_the_valence_band_top_percent": {"O 2p": 93, "Mn 3d": 4, "Sr 4d": 2, "the rest": 1}, "shares_within_0.3_eV_of_the_conduction_band_bottom_percent": {"Mn 3d": 61, "O 2p": 31, "Sr 4d": 2, "the rest": 6}, "shares_of_the_highest_filled_state_percent": {"O 2p": 98, "Sr 4d": 1, "the rest": 1}, "shares_of_the_lowest_empty_state_percent": {"Mn 3d": 63, "O 2p": 27, "Sr 4d": 5, "the rest": 5}}, "structure": {"cell": {"a": 5.452, "b": 9.434, "c": 9.085}, "sites": [["Sr", "4a", 0.0166, 0, 0], ["Sr", "4b", 0, 0.3359, 0.25], ["Mn", "8c", 0.0156, 0.3329, 0.887], ["O", "4a", 0.5343, 0, 0], ["O", "4b", 0, 0.8193, 0.25], ["O", "8c", 0.2153, 0.2498, 0.4868], ["O", "8c", 0.227, 0.4086, 0.7383]], "relaxed_in": "r²SCAN+U (U = 1.7 eV on Mn)", "starting_structure": "a calculated one from the Materials Project"}, "ground_state": {"method": "r²SCAN+U", "program": "our DFT code", "energy_above_hull_meV_per_atom": 0, "magnetic_order": "antiferromagnetic"}, "run_times": {"this_property": ["Our DFT code, r²SCAN+U single point with density of states, 2 runs (20 atoms, 108 k-points, 864-point k-mesh for the density of states, spin-polarised): 3.4 to 3.9 min each on 16 vCPUs (AMD EPYC).", "Of these, the runs added for the analysis of the shells (methods run: r²SCAN+U) used 62 vCPU-minutes.", "Of these, the runs added for the analysis of the band edges (methods run: r²SCAN+U) used 54 vCPU-minutes.", "A calculation may also rest on runs that weren't added for it."]}}